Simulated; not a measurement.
{"film": "amorphous In–Ga–Zn oxide (In:Ga:Zn = 2:1:2)", "defect": "one added H", "series": "Added H atoms in amorphous In–Ga–Zn oxide (In:Ga:Zn = 2:1:2), from site to site", "method": "Plane-wave PAW DFT in our DFT code, at the one k-point (¼, ¼, ¼) and at the film's own fixed lattice. r²SCAN found the structures, with the middle of a smooth cutoff at 330 eV in the searches and then at 540 eV. HSE06, DD-PBE0 and HISS are single points at those structures, at 510 eV. DD-PBE0 has 1/ε∞ = 0.265 of exact exchange, by the film's calculated ε∞, and HISS is a double range-separated hybrid. An even number of electrons was relaxed without spin, and then tested for a lower magnetic state in r²SCAN, but in the hybrids only at saddles with a narrow gap. \"HSE06, relaxed\" is no single point, but has each structure converged again in HSE06. At each charge DFT relaxed starting structures about the site, and for a full shell that stayed there a learned potential proposed more. The lowest form at the site was taken, which needn't be the lowest in the cell. Where hops were searched, it then settled, step by step, into any lower minimum that it reaches with its electrons kept, either over less than 0.2 eV or, if that minimum is no hop away, by a way no higher than its lowest hop. Values are for the settled form unless they say otherwise. H was searched throughout one sphere, of radius 3.5 Å about an O, so its forms lie at different places. At +1 it's a hydroxyl. At −1 it was searched as H⁻ on metal, and separately as a hydroxyl beside two electrons that metals trap within 4.2 Å of the H, and a level takes the lower of those in each method unless it says otherwise. That second search mostly began by drawing two metals together as the O between them made way. It had no learned potential, hops or settling, so how fast its form arises is unknown, and charge 0 wasn't started from it. A formation energy has the Fermi level at the conduction edge, counts O from ½O₂ and H from ½H₂ at rest, and has Kumagai and Oba's correction for a charge's images. A level (q/q′) is the Fermi level at which those charges tie. Levels are counted from the same method's conduction edge in the perfect cell, with its atoms at rest, so a negative one is in the gap and a positive one in the band. That edge is at Γ, from a 2×2×2 mesh. Electrons that spread over more than a quarter of the atoms are the band's, and give no value. Atoms' shares and charges, lengths and harmonic wavenumbers are r²SCAN's. A free energy adds the ideal gas and three modes for each atom that comes or goes, and no other change in the film's vibrations or edges. To see whether the glass itself had relaxed, each full shell's form was undone, with any missing O put back in the best of up to 25 holes. A form one hop away wasn't, and may include such a gain. It's the end of one of the lowest few hops, and others may end lower. In, Ga and Zn count as bonded to O within 2.65, 2.35 and 2.5 Å, and to H within 2.45, 2.2 and 2.25. A bond to O is broken or made if it passes that by 0.15 Å on both sides. Coordinates are in Å from the O, the vacant site, the H or the middle of two H.", "film's_making": "The film is modelled by 7 cubic, periodic and stoichiometric cells of 161 atoms, with no surface and no hydrogen of their own. A learned potential cooled each from a melt, at 10 K/ps from 1,900 to 700 K, at no pressure. 1 more of this film's cells was dropped for beginning to crystallise. r²SCAN relaxed the cells to zero pressure, though a cube keeps a shear stress of about 1 GPa, and aged them: it put a vacancy (neutral, and +2) or a proton at each O, or a hydride beside each metal atom, relaxed, undid that and relaxed again, and kept any form that was over 0.04 eV lower with no O–O or metal–metal bond. A wider search can still find lower ones. A sputtered or ALD film isn't made so, and its structure may differ.", "known_errors": "At 34 sites r²SCAN's search was repeated with twice the effort and another seed. Of their 60 forms, 49 kept their energy within 0.05 eV. Seven came out lower, by up to 0.4 eV (about 30% of r²SCAN's gap), and four higher, by up to 0.75. Forms in five compositions were relaxed again in cells eight times as large, in r²SCAN at the lower cutoff and with no new search. Some bare vacancies then gave their electrons to the band, and fell by 0.4 to 1.5 eV (30% of r²SCAN's gap or more), so the small cell can hold forms that a film wouldn't. They were all three neutral ones whose filled level lay within 0.3 eV of the conduction edge, three of 13 from there to 0.7, and seven of nine at +1 within 0.6, but none of 13 deeper forms. With electrons kept at the defect, 39 levels moved by 0.05 eV (root mean square; 4% of that gap), and 81 formation energies by 0.06, but 20 others, in which more than five atoms move over 0.5 Å, by 0.18 (15%). At the same structures, 16 r²SCAN levels differed in VASP by 0.04 eV, and 40 formation energies by 0.07 (root mean squares; 3 and 5% of the gap). From each method's conduction edge, 29 levels lay on average 0.57 eV higher in r²SCAN than in the RPA with G₀W₀'s edge, and 0.40 higher in HSE06 (19 and 14% of G₀W₀'s gap). DD-PBE0's and HISS's differed from the RPA's by 2 and 5% of it (root mean squares), though their gaps are 17% wider. Those tests were made before the hydroxyl was searched at −1. With about twice the starts its energy stayed within 0.05 eV at 17 of 24 sites, fell at six, by up to 0.3 eV (about 25% of r²SCAN's gap), and rose at one, by 0.4. A site then also starts from the whole cell's other minima, which lowered about one in eight, by a median of 0.3 eV and up to 1.2. Others may be missed by as much. In cells eight times as large, 20 forms with two electrons trapped beside one H were relaxed again too. Five of the nine whose filled level lay over r²SCAN's conduction edge or within 0.3 eV of it gave them to the band, but none of 11 deeper ones. With their electrons kept, their levels moved by 0.05 eV (root mean square; 3% of r²SCAN's gap). With the hydroxyl, 13 r²SCAN levels differed in VASP by 0.02 eV (2% of the gap), and 11 lay on average 0.57 eV over the RPA's, HSE06's 0.36 over, DD-PBE0's 0.04 under and HISS's 0.06 over (19, 12, 1 and 2% of G₀W₀'s gap). The correction for images puts its whole charge at the H, which by a model of two point charges lowers its level by about 0.02 eV.", "lab_check": "We found no measured thermodynamic level or formation energy of this defect in an amorphous film, so those and their trends with composition are unchecked. r²SCAN and HSE06 make H a shallow donor in crystalline ZnO, In₂O₃ and β-Ga₂O₃, as H or muonium is observed to be, while DD-PBE0 and HISS put its (+1/−1) level 0.3 eV under β-Ga₂O₃'s conduction edge. In dense amorphous InGaZnO₄ each method makes the lowest H⁺ stabler than the lowest H⁻ up to the conduction edge, in all eight cells, and in HSE06 no neutral atom was stable at any of 58 sites, as measured carriers and muons imply. A hydroxyl beside two trapped electrons, which was searched after that check, is stabler than the cell's lowest H⁺ at the edge in one of them in DD-PBE0 and HISS, and in none in r²SCAN or HSE06. With no bar set, H⁻'s filled level there (at the 50 or so sites where it stood out from the valence band) was on average 27% shallower in HSE06 than a measured state that grows with H but may be OH's, and 3 to 6% deeper in HISS and DD-PBE0. Five of hydrogen's harmonic wavenumbers in crystalline ZnO and In₂O₃ were 5.3% from measured ones in r²SCAN (root mean square, with the stretches' anharmonicity taken out), which just misses our bar of 5%. HSE06's gap of amorphous InGaZnO₄ is 21% under measured ones, and DD-PBE0's and HISS's are 8 to 9% over.", "cell": {"atoms": "In28 Ga14 Zn28 O91", "side_Å": 12.62, "film's_density_g/cm³": 6.03}, "site": "cell 3, site 75, an O that was chosen at random, apart from its cell's others", "cell's_gap_eV": {"r²SCAN": 1.2, "HSE06": 2.32, "DD-PBE0": 3.15, "HISS": 3.23, "HSE06, relaxed": 2.36}, "calculated_static_permittivity_in_the_correction": 13.2, "charges": [{"charge": "+1", "starting_structures": "58, of which 10 went to another place or bonding", "hydrogen_is": "a hydroxyl", "hydrogen": [{"nearest_O_Å": 0.983, "next_O_Å": 1.79, "between_those_O_Å": 2.77, "nearest_O's_metals": "Zn at 1.97 Å (5 O), In at 2.25 Å (6 O)", "Bader_charge_e": 0.59}], "from_the_chosen_site_Å": 1.99, "film's_change": {"furthest_move": "O by 0.55 Å", "move_over_0.5_Å": "1 O", "bonds_broken": "1 Zn–O", "bonds_made": "1 Zn–O"}, "atoms_within_3.5_Å_xyz": "H 0.00 0.00 0.00; O 0.12 0.45 -0.86; O -0.26 -1.00 1.47; Ga 1.10 0.10 2.06; In -1.95 -0.17 -1.49; Zn 0.20 2.39 -0.54; O 0.34 1.76 1.70; Ga -0.02 -2.58 0.58; O -1.23 -2.22 -0.88; Zn 2.61 0.04 -1.20; O 2.67 0.04 1.04; O -2.94 0.55 0.27; In -2.62 -0.43 2.14; O -0.85 -0.55 -3.29", "H's_wavenumbers_cm⁻¹": [3350, 1098, 864], "formation_energy_eV": {"r²SCAN": -0.92, "HSE06": -0.77, "DD-PBE0": -0.42, "HISS": -0.45, "HSE06, relaxed": -0.76}, "of_which_the_images'_correction_in_r²SCAN_eV": 0.1, "to_add_for_a_free_energy_eV": {"for its H, against 0.05 bar of H₂": {"100 °C": 0.45, "250 °C": 0.57}}}, {"charge": "0", "searched_without": "any start from the hydroxyl beside trapped electrons, which with one electron may be a form too, and the lowest", "starting_structures": "2, of which 1 trapped their charge elsewhere in the film and 1 gave electrons to the conduction band", "no_form": "r²SCAN found none here, and the hybrids weren't tried."}, {"charge": "−1", "searched_as": "H⁻ on metal", "starting_structures": "45, of which 8 went to another place or bonding and 10 gave electrons to the conduction band", "hydrogen_is": "H on metal", "hydrogen": [{"nearest_O_Å": 2.48, "its_metals": "Ga at 1.60 Å (3 O), Ga at 2.12 Å (4 O)", "Bader_charge_e": -0.44}], "from_the_chosen_site_Å": 2.66, "film's_change": {"furthest_move": "Ga by 0.92 Å", "move_over_0.5_Å": "1 Ga", "bonds_broken": "1 Ga–O", "bonds_made": "1 Zn–O"}, "atoms_within_3.5_Å_xyz": "H 0.00 0.00 0.00; Ga -0.67 0.16 -1.44; Ga 1.77 -0.61 0.99; O 1.16 -2.18 0.25; O -1.72 -0.13 1.92; O 0.88 -0.25 -2.48; O 2.56 0.82 0.15; O -1.38 1.88 -1.36; O -2.24 -0.88 -1.42; O 1.27 0.28 2.55; Zn -2.56 -1.31 0.61; O 0.60 2.87 0.77; Ga -0.02 3.05 -0.96; Ga -0.41 -0.09 3.21; In 1.77 -2.14 -1.76; Ga -2.49 1.61 1.84", "H's_wavenumbers_cm⁻¹": [1760, 827, 664], "highest_filled_Kohn–Sham_level_with_over_8%_on_H,_where_near_or_over_the_valence_edge_eV": {"HSE06": -2.11, "DD-PBE0": -2.93, "HISS": -2.99, "HSE06, relaxed": -2.12}, "formation_energy_eV": {"r²SCAN": 1.81, "HSE06": 1.71, "DD-PBE0": 1.35, "HISS": 1.36, "HSE06, relaxed": 1.66}, "of_which_the_images'_correction_in_r²SCAN_eV": 0.1, "to_add_for_a_free_energy_eV": {"for its H, against 0.05 bar of H₂": {"100 °C": 0.32, "250 °C": 0.44}}}, {"charge": "−1", "searched_as": "a hydroxyl beside two trapped electrons", "starting_structures": "96, of which 67 gave electrons to the conduction band, 3 went to another place or bonding and 1 trapped their charge elsewhere in the film", "hydrogen_is": "a hydroxyl", "hydrogen": [{"nearest_O_Å": 0.968, "next_O_Å": 2.36, "between_those_O_Å": 2.81, "nearest_O's_metals": "Zn at 1.96 Å (4 O), Zn at 2.28 Å (5 O), In at 2.53 Å (6 O)", "Bader_charge_e": 0.52}], "trapped_electrons": {"of_the_highest_filled_level": "Zn with 3 O has 19% (and gains 0.47 e), In with 5 O has 16% (and gains 0.56 e)", "closest_of_those_metals": "Zn–In at 2.66 Å, against 3.31 in the perfect film"}, "from_the_chosen_site_Å": 2.81, "film's_change": {"furthest_move": "O by 1.74 Å", "move_over_0.5_Å": "1 O, 1 Ga and 2 Zn", "bonds_broken": "1 In–O, 1 Ga–O and 3 Zn–O", "bonds_made": "1 Ga–O"}, "atoms_within_3.5_Å_xyz": "H 0.00 0.00 0.00; O 0.60 -0.31 -0.70; O -1.75 -1.57 0.21; Zn 2.32 0.61 -0.54; In -2.44 0.68 -0.40; Ga -0.53 -1.94 1.64; Zn 0.23 1.30 -2.27; Zn -0.77 2.56 0.48; O -1.43 0.21 -2.34; O -0.89 -0.43 2.61; In -1.06 -1.86 -1.82; O 2.13 0.58 2.11; O 1.24 -2.44 1.40; Ga 0.51 0.68 2.98; O 0.56 3.03 -1.15; O 3.25 -1.09 -0.10; O 2.16 0.92 -2.56; O -0.27 2.35 2.55", "H's_wavenumbers_cm⁻¹": [3643, 836, 569], "trapped_electrons'_Kohn–Sham_level_eV": {"r²SCAN": 0.02, "HSE06": -0.44, "DD-PBE0": -1.17, "HISS": -0.84, "HSE06, relaxed": -0.63}, "formation_energy_eV": {"r²SCAN": 1.33, "HSE06": 1.13, "DD-PBE0": 0.79, "HISS": 0.86, "HSE06, relaxed": 1.08}, "of_which_the_images'_correction_in_r²SCAN_eV": 0.07, "to_add_for_a_free_energy_eV": {"for its H, against 0.05 bar of H₂": {"100 °C": 0.43}}, "relaxed_at_+1,_in_r²SCAN_at_the_lower_cutoff": {"over_the_form_given_at_+1_eV": 0.0, "film's_furthest_atom_from_its_first_place_Å": 0.55}}], "level_(+1/−1)_from_the_conduction_edge_eV": {"r²SCAN": 1.12, "HSE06": 0.95, "DD-PBE0": 0.6, "HISS": 0.66, "HSE06, relaxed": 0.92}, "that_level_with_each_form_at_−1_eV": {"searched as H⁻ on metal": {"r²SCAN": 1.36, "HSE06": 1.24, "DD-PBE0": 0.88, "HISS": 0.91, "HSE06, relaxed": 1.21}, "searched as a hydroxyl beside two trapped electrons": {"r²SCAN": 1.12, "HSE06": 0.95, "DD-PBE0": 0.6, "HISS": 0.66, "HSE06, relaxed": 0.92}}, "stable_charge_at_the_conduction_edge,_before_any_hop": {"r²SCAN": "+1", "HSE06": "+1", "DD-PBE0": "+1", "HISS": "+1", "HSE06, relaxed": "+1"}, "those_methods_agree_on_it": true, "notes": ["In the second form at −1, in r²SCAN, the highest filled level lies over the conduction edge or within 0.3 eV of it, so in a larger cell the band may take its electrons."], "note_on_the_runs": "A run of rough relaxations has up to four, with the time of all and the steps of the longest.", "run_times": ["rough r²SCAN relaxations of a search, in our DFT code, 32 runs (161 to 162 atoms): 42 to 562 s each on 8 vCPUs (AMD EPYC).", "relaxations with a learned potential, and not DFT, 2 runs (162 atoms): 5 to 6 s each on one shared H100.", "r²SCAN relaxation and single point, in our DFT code, 7 runs (161 to 162 atoms): 210 to 387 s each on 8 vCPUs (AMD EPYC, Intel Xeon).", "single points in HSE06, DD-PBE0, HISS, with the search for lower states, in our DFT code, 3 runs (161 to 162 atoms): 37 to 58 s each on one H200.", "HSE06 relaxation and single point, in our DFT code, 3 runs (161 to 162 atoms): 19 to 21 s each on one H200.", "r²SCAN force constants by finite differences, in our DFT code, 3 runs (162 atoms): 276 to 1,112 s each on 8 vCPUs (AMD EPYC, Intel Xeon).", "the molecule H₂ in each method, in our DFT code (2 atoms): 104 s on one H200.", "rough r²SCAN relaxations of a search, in our DFT code, 26 runs (161 to 162 atoms): 129 to 3,157 s each on 4 vCPUs (AMD EPYC, Intel Xeon).", "single points in HSE06, DD-PBE0, HISS, with the search for lower states, in our DFT code (162 atoms): 1,456 s on 16 vCPUs (Intel Xeon).", "HSE06 relaxation and single point, in our DFT code (162 atoms): 1,420 s on 16 vCPUs (Intel Xeon).", "single points in r²SCAN, HSE06, DD-PBE0, HISS, with the search for lower states, in our DFT code (161 atoms): 119 s on one H200.", "single points in HSE06, with the search for lower states, in our DFT code (161 atoms): 34 s on one H200."]}